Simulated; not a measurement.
{"formula": "Ba6In5N", "space_group": "R-3c", "property": "plasma frequency and Fermi velocity", "method": {"name": "r²SCAN", "program": "The DFT code and BoltzTraP2 26.3.1", "known_error": "In our tests on 28 metals, its plasma frequencies missed the measured ones by 13% in the median and were mostly too high, most of all in the magnets Fe and FeSn, at 1.7 and 2.6 times the measured."}, "notes": ["BoltzTraP2 interpolated the bands from 213 irreducible k-points. The sums over the Fermi surface are at 300 K, without spin–orbit coupling. The plasma frequency is Drude's, unscreened. All electrons are taken to have one mean free path λ, which isn't calculated. Correlations that make electrons heavier are left out.", "These are the figures of the magnetic order that is given, and can change much with that order."], "structure": {"cell": {"a": 8.281, "c": 44.312}, "sites": [["Ba", "36f", 0.0182, 0.45, 0.2017], ["In", "12c", 0, 0, 0.1934], ["In", "18e", 0.7867, 0, 0.25], ["N", "6b", 0, 0, 0]], "relaxed_in": "r²SCAN", "starting_structure": "a measured one from the Crystallography Open Database"}, "values": {"plasma_frequency_eV": 0.67, "rms_fermi_velocity_1e5_m_per_s": 1.81, "resistivity_times_mean_free_path_1e-16_ohm_m2": 224, "lowest_plasma_frequency_eV": 0.66, "highest_plasma_frequency_eV": 0.68, "resistivity_times_mean_free_path_along_best_axis_1e-16_ohm_m2": 220, "resistivity_times_mean_free_path_along_worst_axis_1e-16_ohm_m2": 233}, "ground_state": {"method": "r²SCAN", "program": "dft", "energy_above_hull_meV_per_atom": 0, "magnetic_order": "antiferromagnetic"}, "notes_on_the_results": {"notes": ["The plasma frequency is 0.66 eV in the ab plane and 0.68 along c, with a root mean square of 0.67. On their own k-mesh, these sums have 0.19 states per eV and atom at the Fermi level.", "The resistivity times λ is 220 × 10⁻¹⁶ Ω m² in the ab plane and 233 along c, with a harmonic mean of 224.", "The remaining notes are on the crystal's structure and ground state.", "Each spin is spread over several atoms or lies between them. The spin density's absolute value adds up to 1.62 μB per formula unit, and the moments within atomic spheres, without their signs, to 0.29. The state that counts as parallel spins has a net moment of 1.21 μB per formula unit. DFT often gives a metal weak moments that the real one lacks, so this one's may not be real."]}, "run_times": {"this_property": ["r²SCAN single point with band energies, 2 runs (24 atoms, 108 k-points, spin-polarised): 3.9 min (bands at 16 k-points) and 6.6 min (bands at 35 k-points) on 4 vCPUs (Intel Xeon).", "r²SCAN single point with band energies, 5 runs (24 atoms, 108 k-points, spin-polarised): from 5.4 min (bands at 98 k-points) to 10 min (bands at 320 k-points) on 16 vCPUs (Intel Xeon), summing to 41 min.", "BoltzTraP2, band interpolation and Boltzmann transport, 4 runs (24 atoms, 16 bands): from 3 s (98 irreducible k-points) to 4 s (35 irreducible k-points) on 4 vCPUs, summing to 14 s.", "Together these used 12 vCPU-hours."]}}